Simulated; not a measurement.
{"material": "Zn₀.₄₃₇₅Cd₀.₅₆₂₅Se/In₀.₅₆₂₅Al₀.₄₃₇₅As₀.₁₂₅P₀.₄₃₇₅Sb₀.₄₃₇₅ on InP(110)", "family": "junctions between semiconductors of different families", "design": {"substrate": "InP", "face": "110", "first": "Zn0.4375Cd0.5625Se", "second": "In0.5625Al0.4375As0.125P0.4375Sb0.4375"}, "junction": "Zn₀.₄₃₇₅Cd₀.₅₆₂₅Se/In₀.₅₆₂₅Al₀.₄₃₇₅As₀.₁₂₅P₀.₄₃₇₅Sb₀.₄₃₇₅ on InP(110)", "substrate": "InP", "face": "110", "method": "VASP. Each layer is strained to the substrate's lattice and relaxed in r²SCAN+rVV10. Its band edges are HSE06's, plus the shift that spin–orbit coupling gives the valence edge in r²SCAN. A superlattice of the two, relaxed in r²SCAN, lines them up. An alloy's conduction edge is the centre of its lowest unfolded valley. Its valence edge comes from the centre of its cell's three top levels, split again by the standard three-band formula, with its parents' calculated splitting under this strain and the cell's own strength of spin–orbit coupling.", "check_against_measurements": {"summary": "Against 14 measured junctions between families, the barrier for holes missed by 0.38 eV on average and by up to 0.75. Ten have germanium or its tin alloy as one side, six of them from one laboratory, and all ten steps came out too large in size. Only two join a III–V to a II–VI, and both came out about 0.2 eV too small. The other two, with silicon and copper chloride, came out 0.6 eV too small, and silicon-rich layers were left out of these rules after that was seen. Ten were measured on (001), where the offset depends on the interface's make-up, and all were calculated on (110). Barriers for electrons missed by 0.34 on average, their changes were no better than predicting none, and the gaps weren't scored.", "properties": {"barrier for holes": {"bar": "missed, with values 0.38 eV off on average against a bar of 0.34, though its error in a change is 0.17 where predicting no change has 0.49", "least_change_taken_as_resolved": "0.65 eV"}}, "failed": {"barrier for electrons": "an error in a change of 0.34 eV, against a bar of 0.17 and 0.33 for predicting no change"}}, "limits": "The atoms are at rest and the interfaces abrupt. Each layer is taken as coherent and uniform, whether or not it could be grown so. This method's gaps are mostly too small, by up to about 0.3 eV in cubic III–V compounds, 0.5 in cubic II–VI ones and 0.9 in ZnO, so it can close a narrow gap that is really open. Real interfaces between families mix and dope each other, which is left out. Against the centre of the top levels in cells of 256 atoms, in r²SCAN without spin–orbit coupling, an alloy's valence edge was mostly within 0.04 eV, but up to 0.12 too low in alloys of very unlike anions, whose highest, partly localised level lay up to 0.18 above it. The small cell also mixes the valleys, so the conduction edge can lie 0.3 eV above the cell's lowest level, and is then uncertain by about 0.1.", "definition": "A barrier is the step in energy that a carrier meets in passing from the first layer into the second, as the mean of the superlattice's two interfaces. For electrons it is the second layer's conduction edge less the first's, and for holes the first layer's valence edge less the second's.", "barriers_eV": {"HSE06": {"electrons": 0.727, "holes": -1.137}, "HSE06 with spin–orbit coupling": {"electrons": 0.727, "holes": -1.128}}, "alignment_as_calculated": "of type II, with electrons in the first layer and holes in the second, whose edges lie 0.56 eV apart (within the method's error of touching)", "first_layer": {"material": "Zn0.4375Cd0.5625Se", "cell": "one special quasirandom structure of 32 atoms", "unstrained_a_by_Vegards_law_A": 5.911, "mean_strain_in_plane_percent": -0.44, "strain_along_growth_axis_percent": 0.34, "mean_tensile_stress_in_plane_GPa": -0.3, "mean_bond_lengths_A": {"Cd–Se": 2.634, "Zn–Se": 2.462}, "band_gap_eV": {"HSE06": 1.797, "HSE06 with spin–orbit coupling": 1.684}, "HSE06_valleys_above_conduction_edge_eV": {"Γ": [0.0], "L": [1.65, 1.65, 1.59, 1.59], "X": [2.08, 2.09, 1.96], "Δ": [2.2, 2.2, 2.13]}, "splitting_of_top_two_valence_bands_from_its_parents_under_this_strain_eV": 0.028, "small_cells_own_highest_level_above_the_valence_edge_eV": 0.006, "structure_before_relaxing": {"cell_A": [[8.323, 0.0, 0.0], [0.0, 11.77, 0.0], [0.0, 0.0, 8.382]], "symbols": ["Zn", "Se", "Zn", "Se", "Cd", "Se", "Cd", "Se", "Zn", "Se", "Zn", "Se", "Cd", "Se", "Zn", "Se", "Zn", "Se", "Cd", "Se", "Cd", "Se", "Cd", "Se", "Cd", "Se", "Zn", "Se", "Cd", "Se", "Cd", "Se"], "positions_A": [[0.0, 0.0, 1.048], [0.0, 1.471, 3.143], [2.081, 2.942, 3.143], [2.081, 4.414, 1.048], [0.0, 0.0, 5.238], [0.0, 1.471, 7.334], [2.081, 2.942, 7.334], [2.081, 4.414, 5.238], [0.0, 5.885, 1.048], [0.0, 7.356, 3.143], [2.081, 8.828, 3.143], [2.081, 10.299, 1.048], [0.0, 5.885, 5.238], [0.0, 7.356, 7.334], [2.081, 8.828, 7.334], [2.081, 10.299, 5.238], [4.161, 0.0, 1.048], [4.161, 1.471, 3.143], [6.242, 2.942, 3.143], [6.242, 4.414, 1.048], [4.161, 0.0, 5.238], [4.161, 1.471, 7.334], [6.242, 2.942, 7.334], [6.242, 4.414, 5.238], [4.161, 5.885, 1.048], [4.161, 7.356, 3.143], [6.242, 8.828, 3.143], [6.242, 10.299, 1.048], [4.161, 5.885, 5.238], [4.161, 7.356, 7.334], [6.242, 8.828, 7.334], [6.242, 10.299, 5.238]]}, "structure_after_relaxing": {"cell_A": [[8.323, 0.0, 0.0], [0.0, 11.77, 0.0], [0.0, 0.0, 8.388]], "symbols": ["Zn", "Se", "Zn", "Se", "Cd", "Se", "Cd", "Se", "Zn", "Se", "Zn", "Se", "Cd", "Se", "Zn", "Se", "Zn", "Se", "Cd", "Se", "Cd", "Se", "Cd", "Se", "Cd", "Se", "Zn", "Se", "Cd", "Se", "Cd", "Se"], "positions_A": [[0.04, -0.066, 1.095], [0.114, 1.434, 3.031], [2.058, 2.913, 3.08], [1.966, 4.44, 1.167], [0.043, -0.046, 5.202], [0.004, 1.298, 7.456], [2.068, 2.923, 7.394], [2.078, 4.274, 5.12], [0.039, 5.962, 1.094], [0.003, 7.485, 3.024], [2.058, 8.864, 3.084], [2.081, 10.291, 1.054], [0.048, 5.966, 5.2], [0.123, 7.356, 7.46], [2.057, 8.857, 7.409], [2.062, 10.061, 5.247], [4.125, -0.058, 1.09], [4.039, 1.46, 3.021], [6.252, 2.908, 3.087], [6.355, 4.572, 1.052], [4.109, -0.054, 5.195], [4.162, 1.323, 7.454], [6.259, 2.912, 7.404], [6.243, 4.412, 5.246], [4.119, 5.944, 1.084], [4.164, 7.586, 3.122], [6.269, 8.868, 3.082], [6.245, 10.416, 1.177], [4.113, 5.953, 5.186], [4.051, 7.46, 7.342], [6.277, 8.871, 7.414], [6.25, 10.191, 5.129]]}}, "second_layer": {"material": "In0.5625Al0.4375As0.125P0.4375Sb0.4375", "cell": "one special quasirandom structure of 32 atoms", "unstrained_a_by_Vegards_law_A": 6.018, "mean_strain_in_plane_percent": -2.21, "strain_along_growth_axis_percent": 0.97, "mean_tensile_stress_in_plane_GPa": -2.8, "mean_bond_lengths_A": {"Al–As": 2.485, "Al–P": 2.401, "Al–Sb": 2.614, "In–As": 2.596, "In–P": 2.543, "In–Sb": 2.761}, "band_gap_eV": {"HSE06": 1.387, "HSE06 with spin–orbit coupling": 1.283}, "HSE06_valleys_above_conduction_edge_eV": {"X": [0.33, 0.33, 0.0], "Γ": [0.02], "Δ": [0.38, 0.38, 0.05], "L": [0.47, 0.47, 0.24, 0.25]}, "splitting_of_top_two_valence_bands_from_its_parents_under_this_strain_eV": 0.146, "small_cells_own_highest_level_above_the_valence_edge_eV": 0.06, "structure_before_relaxing": {"cell_A": [[8.323, 0.0, 0.0], [0.0, 11.77, 0.0], [0.0, 0.0, 8.626]], "symbols": ["Al", "As", "Al", "P", "Al", "P", "Al", "P", "Al", "Sb", "Al", "Sb", "In", "As", "In", "P", "Al", "Sb", "In", "Sb", "In", "P", "In", "P", "In", "Sb", "In", "Sb", "In", "P", "In", "Sb"], "positions_A": [[0.0, 0.0, 1.078], [0.0, 1.471, 3.235], [2.081, 2.942, 3.235], [2.081, 4.414, 1.078], [0.0, 0.0, 5.391], [0.0, 1.471, 7.547], [2.081, 2.942, 7.547], [2.081, 4.414, 5.391], [0.0, 5.885, 1.078], [0.0, 7.356, 3.235], [2.081, 8.828, 3.235], [2.081, 10.299, 1.078], [0.0, 5.885, 5.391], [0.0, 7.356, 7.547], [2.081, 8.828, 7.547], [2.081, 10.299, 5.391], [4.161, 0.0, 1.078], [4.161, 1.471, 3.235], [6.242, 2.942, 3.235], [6.242, 4.414, 1.078], [4.161, 0.0, 5.391], [4.161, 1.471, 7.547], [6.242, 2.942, 7.547], [6.242, 4.414, 5.391], [4.161, 5.885, 1.078], [4.161, 7.356, 3.235], [6.242, 8.828, 3.235], [6.242, 10.299, 1.078], [4.161, 5.885, 5.391], [4.161, 7.356, 7.547], [6.242, 8.828, 7.547], [6.242, 10.299, 5.391]]}, "structure_after_relaxing": {"cell_A": [[8.323, 0.0, 0.0], [0.0, 11.77, 0.0], [0.0, 0.0, 8.593]], "symbols": ["Al", "As", "Al", "P", "Al", "P", "Al", "P", "Al", "Sb", "Al", "Sb", "In", "As", "In", "P", "Al", "Sb", "In", "Sb", "In", "P", "In", "P", "In", "Sb", "In", "Sb", "In", "P", "In", "Sb"], "positions_A": [[0.084, 0.275, 0.998], [0.167, 1.435, 3.26], [1.971, 3.086, 3.212], [1.956, 4.221, 1.012], [0.191, 0.14, 5.442], [0.169, 1.451, 7.479], [2.038, 2.923, 7.516], [2.059, 4.139, 5.415], [0.219, 5.801, 0.963], [0.144, 7.269, 3.158], [2.035, 9.05, 3.413], [2.078, 10.369, 1.118], [0.042, 5.695, 5.454], [0.077, 7.18, 7.58], [2.08, 8.812, 7.407], [1.946, 10.34, 5.377], [4.091, 0.224, 0.874], [4.057, 1.546, 3.142], [6.382, 2.96, 3.364], [6.317, 4.459, 1.052], [3.987, 0.062, 5.485], [3.998, 1.572, 7.545], [6.274, 2.771, 7.455], [6.249, 4.321, 5.465], [3.925, 5.853, 0.975], [4.024, 7.38, 3.29], [6.277, 8.926, 3.153], [6.256, 10.553, 0.943], [4.106, 5.675, 5.478], [4.087, 7.262, 7.467], [6.232, 8.615, 7.547], [6.354, 10.417, 5.451]]}}, "superlattice_before_relaxing": {"cell_A": [[8.323, 0.0, 0.0], [0.0, 11.77, 0.0], [0.0, 0.0, 33.962]], "symbols": ["Zn", "Se", "Zn", "Se", "Cd", "Se", "Cd", "Se", "Zn", "Se", "Zn", "Se", "Cd", "Se", "Zn", "Se", "Zn", "Se", "Cd", "Se", "Cd", "Se", "Cd", "Se", "Cd", "Se", "Zn", "Se", "Cd", "Se", "Cd", "Se", "Zn", "Se", "Zn", "Se", "Cd", "Se", "Cd", "Se", "Zn", "Se", "Zn", "Se", "Cd", "Se", "Zn", "Se", "Zn", "Se", "Cd", "Se", "Cd", "Se", "Cd", "Se", "Cd", "Se", "Zn", "Se", "Cd", "Se", "Cd", "Se", "Al", "As", "Al", "P", "Al", "P", "Al", "P", "Al", "Sb", "Al", "Sb", "In", "As", "In", "P", "Al", "Sb", "In", "Sb", "In", "P", "In", "P", "In", "Sb", "In", "Sb", "In", "P", "In", "Sb", "Al", "As", "Al", "P", "Al", "P", "Al", "P", "Al", "Sb", "Al", "Sb", "In", "As", "In", "P", "Al", "Sb", "In", "Sb", "In", "P", "In", "P", "In", "Sb", "In", "Sb", "In", "P", "In", "Sb"], "positions_A": [[0.04, 11.704, 1.095], [0.114, 1.434, 3.031], [2.058, 2.913, 3.08], [1.966, 4.44, 1.167], [0.043, 11.724, 5.202], [0.004, 1.298, 7.456], [2.068, 2.923, 7.394], [2.078, 4.274, 5.12], [0.039, 5.962, 1.094], [0.003, 7.485, 3.024], [2.058, 8.864, 3.084], [2.081, 10.291, 1.054], [0.048, 5.966, 5.2], [0.123, 7.356, 7.46], [2.057, 8.857, 7.409], [2.062, 10.061, 5.247], [4.125, 11.712, 1.09], [4.039, 1.46, 3.021], [6.252, 2.908, 3.087], [6.355, 4.572, 1.052], [4.109, 11.716, 5.195], [4.162, 1.323, 7.454], [6.259, 2.912, 7.404], [6.243, 4.412, 5.246], [4.119, 5.944, 1.084], [4.164, 7.586, 3.122], [6.269, 8.868, 3.082], [6.245, 10.416, 1.177], [4.113, 5.953, 5.186], [4.051, 7.46, 7.342], [6.277, 8.871, 7.414], [6.25, 10.191, 5.129], [0.04, 11.704, 9.483], [0.114, 1.434, 11.419], [2.058, 2.913, 11.468], [1.966, 4.44, 9.555], [0.043, 11.724, 13.589], [0.004, 1.298, 15.844], [2.068, 2.923, 15.782], [2.078, 4.274, 13.508], [0.039, 5.962, 9.482], [0.003, 7.485, 11.412], [2.058, 8.864, 11.472], [2.081, 10.291, 9.442], [0.048, 5.966, 13.588], [0.123, 7.356, 15.848], [2.057, 8.857, 15.796], [2.062, 10.061, 13.634], [4.125, 11.712, 9.478], [4.039, 1.46, 11.409], [6.252, 2.908, 11.475], [6.355, 4.572, 9.439], [4.109, 11.716, 13.583], [4.162, 1.323, 15.841], [6.259, 2.912, 15.791], [6.243, 4.412, 13.634], [4.119, 5.944, 9.472], [4.164, 7.586, 11.509], [6.269, 8.868, 11.47], [6.245, 10.416, 9.565], [4.113, 5.953, 13.574], [4.051, 7.46, 15.729], [6.277, 8.871, 15.802], [6.25, 10.191, 13.517], [0.084, 0.275, 17.773], [0.167, 1.435, 20.035], [1.971, 3.086, 19.987], [1.956, 4.221, 17.788], [0.191, 0.14, 22.217], [0.169, 1.451, 24.254], [2.038, 2.923, 24.291], [2.059, 4.139, 22.191], [0.219, 5.801, 17.739], [0.144, 7.269, 19.934], [2.035, 9.05, 20.189], [2.078, 10.369, 17.894], [0.042, 5.695, 22.23], [0.077, 7.18, 24.355], [2.08, 8.812, 24.183], [1.946, 10.34, 22.153], [4.091, 0.224, 17.65], [4.057, 1.546, 19.917], [6.382, 2.96, 20.14], [6.317, 4.459, 17.827], [3.987, 0.062, 22.26], [3.998, 1.572, 24.321], [6.274, 2.771, 24.23], [6.249, 4.321, 22.24], [3.925, 5.853, 17.75], [4.024, 7.38, 20.065], [6.277, 8.926, 19.928], [6.256, 10.553, 17.719], [4.106, 5.675, 22.254], [4.087, 7.262, 24.242], [6.232, 8.615, 24.323], [6.354, 10.417, 22.227], [0.084, 0.275, 26.366], [0.167, 1.435, 28.629], [1.971, 3.086, 28.581], [1.956, 4.221, 26.381], [0.191, 0.14, 30.81], [0.169, 1.451, 32.847], [2.038, 2.923, 32.885], [2.059, 4.139, 30.784], [0.219, 5.801, 26.332], [0.144, 7.269, 28.527], [2.035, 9.05, 28.782], [2.078, 10.369, 26.487], [0.042, 5.695, 30.823], [0.077, 7.18, 32.948], [2.08, 8.812, 32.776], [1.946, 10.34, 30.746], [4.091, 0.224, 26.243], [4.057, 1.546, 28.511], [6.382, 2.96, 28.733], [6.317, 4.459, 26.42], [3.987, 0.062, 30.853], [3.998, 1.572, 32.914], [6.274, 2.771, 32.823], [6.249, 4.321, 30.833], [3.925, 5.853, 26.343], [4.024, 7.38, 28.659], [6.277, 8.926, 28.521], [6.256, 10.553, 26.312], [4.106, 5.675, 30.847], [4.087, 7.262, 32.835], [6.232, 8.615, 32.916], [6.354, 10.417, 30.82]]}, "superlattice_after_relaxing": {"cell_A": [[8.323, 0.0, 0.0], [0.0, 11.77, 0.0], [0.0, 0.0, 33.962]], "symbols": ["Zn", "Se", "Zn", "Se", "Cd", "Se", "Cd", "Se", "Zn", "Se", "Zn", "Se", "Cd", "Se", "Zn", "Se", "Zn", "Se", "Cd", "Se", "Cd", "Se", "Cd", "Se", "Cd", "Se", "Zn", "Se", "Cd", "Se", "Cd", "Se", "Zn", "Se", "Zn", "Se", "Cd", "Se", "Cd", "Se", "Zn", "Se", "Zn", "Se", "Cd", "Se", "Zn", "Se", "Zn", "Se", "Cd", "Se", "Cd", "Se", "Cd", "Se", "Cd", "Se", "Zn", "Se", "Cd", "Se", "Cd", "Se", "Al", "As", "Al", "P", "Al", "P", "Al", "P", "Al", "Sb", "Al", "Sb", "In", "As", "In", "P", "Al", "Sb", "In", "Sb", "In", "P", "In", "P", "In", "Sb", "In", "Sb", "In", "P", "In", "Sb", "Al", "As", "Al", "P", "Al", "P", "Al", "P", "Al", "Sb", "Al", "Sb", "In", "As", "In", "P", "Al", "Sb", "In", "Sb", "In", "P", "In", "P", "In", "Sb", "In", "Sb", "In", "P", "In", "Sb"], "positions_A": [[0.04, 11.788, 0.802], [0.098, 1.341, 2.91], [2.054, 2.796, 2.958], [1.973, 4.251, 0.942], [0.038, 11.645, 5.094], [0.008, 1.206, 7.373], [2.06, 2.855, 7.282], [2.065, 4.196, 4.986], [0.032, 5.827, 1.035], [0.004, 7.391, 2.956], [2.059, 8.789, 3.026], [2.088, 10.35, 1.081], [0.045, 5.897, 5.139], [0.123, 7.262, 7.404], [2.056, 8.76, 7.342], [2.048, 9.968, 5.191], [4.119, 11.828, 0.919], [4.041, 1.375, 3.004], [6.244, 2.809, 3.079], [6.331, 4.42, 0.998], [4.103, 11.604, 5.145], [4.15, 1.246, 7.382], [6.26, 2.818, 7.329], [6.238, 4.351, 5.195], [4.099, 5.882, 0.922], [4.16, 7.491, 3.016], [6.266, 8.806, 2.983], [6.233, 10.42, 1.097], [4.099, 5.88, 5.098], [4.042, 7.354, 7.278], [6.27, 8.763, 7.327], [6.251, 10.094, 5.05], [0.04, 11.611, 9.409], [0.116, 1.299, 11.392], [2.053, 2.793, 11.415], [1.96, 4.325, 9.492], [0.048, 11.627, 13.617], [0.07, 1.365, 15.822], [2.067, 3.106, 15.928], [2.086, 4.157, 13.464], [0.043, 5.866, 9.416], [0.001, 7.404, 11.333], [2.059, 8.779, 11.393], [2.078, 10.198, 9.365], [0.05, 5.813, 13.445], [0.174, 7.205, 15.736], [2.074, 8.78, 15.742], [2.056, 9.95, 13.565], [4.114, 11.621, 9.391], [4.038, 1.346, 11.337], [6.258, 2.779, 11.369], [6.356, 4.476, 9.365], [4.107, 11.583, 13.497], [4.083, 1.377, 15.661], [6.243, 2.897, 15.726], [6.234, 4.306, 13.502], [4.111, 5.84, 9.416], [4.165, 7.501, 11.449], [6.268, 8.799, 11.368], [6.239, 10.33, 9.461], [4.106, 5.842, 13.494], [4.033, 7.299, 15.707], [6.286, 8.727, 15.72], [6.261, 10.081, 13.435], [0.082, 0.246, 18.0], [0.172, 1.522, 20.159], [1.967, 3.186, 20.139], [1.939, 4.436, 18.071], [0.194, 0.234, 22.325], [0.169, 1.543, 24.347], [2.045, 3.003, 24.399], [2.069, 4.228, 22.317], [0.195, 5.962, 17.824], [0.14, 7.395, 20.026], [2.025, 9.183, 20.23], [2.057, 10.322, 17.84], [0.036, 5.767, 22.29], [0.075, 7.271, 24.41], [2.084, 8.902, 24.239], [1.954, 10.449, 22.216], [4.096, 0.153, 17.742], [4.039, 1.624, 19.926], [6.374, 3.042, 20.164], [6.342, 4.56, 17.86], [3.99, 0.178, 22.308], [4.004, 1.653, 24.399], [6.275, 2.862, 24.307], [6.247, 4.382, 22.291], [3.971, 5.929, 17.979], [4.024, 7.531, 20.211], [6.281, 9.039, 20.014], [6.281, 10.554, 17.741], [4.119, 5.76, 22.341], [4.096, 7.36, 24.314], [6.236, 8.72, 24.402], [6.354, 10.531, 22.311], [0.084, 0.354, 26.437], [0.17, 1.541, 28.662], [1.974, 3.19, 28.637], [1.96, 4.324, 26.454], [0.195, 0.233, 30.806], [0.151, 1.437, 32.859], [2.061, 2.859, 32.847], [2.064, 4.217, 30.847], [0.222, 5.901, 26.395], [0.161, 7.337, 28.612], [2.041, 9.133, 28.859], [2.08, 10.45, 26.559], [0.054, 5.802, 30.944], [0.039, 7.27, 33.084], [2.067, 8.854, 32.838], [1.951, 10.427, 30.827], [4.101, 0.297, 26.317], [4.055, 1.643, 28.572], [6.38, 3.059, 28.82], [6.325, 4.551, 26.498], [3.987, 0.162, 30.916], [4.033, 1.542, 33.055], [6.276, 2.782, 32.853], [6.255, 4.419, 30.935], [3.933, 5.943, 26.4], [4.013, 7.448, 28.718], [6.279, 8.97, 28.636], [6.263, 10.619, 26.429], [4.106, 5.777, 30.926], [4.113, 7.388, 32.887], [6.234, 8.741, 32.97], [6.356, 10.535, 30.892]]}, "run_times": ["r²SCAN+rVV10 relaxation of a strained layer in VASP, 2 runs (32 atoms): 1,960 to 3,004 s each on 16 vCPUs (AMD EPYC).", "r²SCAN and HSE06 levels of a strained layer in VASP, 2 runs (32 atoms): 2,058 to 2,995 s each on 16 vCPUs (AMD EPYC).", "r²SCAN levels of a strained layer, without and with spin–orbit coupling, in VASP, 2 runs (32 atoms): 497 to 902 s each on 16 vCPUs (AMD EPYC).", "r²SCAN relaxation of the superlattice in VASP (128 atoms): 4,969 s on 60 vCPUs (Intel Xeon)."]}